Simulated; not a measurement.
{"formula": "C11H14ClN3O2S", "space_group": "P-1", "property": "orbital make-up of the electronic states", "method": {"name": "r²SCAN+rVV10, with Löwdin's projections of the states", "program": "our DFT code", "known_error": "In our tests on 61 crystals, our DFT code and VASP agreed within 0.05 eV on a centre and 1 point on a share nine times in ten, but another choice of orbitals often changes a share by 10 to 60% of itself, and typically moves a centre by 0.1 eV, or by 0.3 for an early metal's d and 0.7 for a metal's p."}, "notes": ["Our DFT code projects the states on free atoms' orbitals, made orthogonal by Löwdin's method, and our own script averages over energy, so counts and shares are approximate.", "A shell's centre is the mean energy of the middle 80% of its filled states, over all its element's atoms, and its marks are the means around their 10% and 90% points. Its count includes its share of the bonds, so a formally empty shell has one too.", "Energies are from the valence-band top, and states are counted down to −12 eV. A shell may have gaps between its marks, so its centre is a mean and needn't be a level. Weight in a distant band can pull a mark far out, and the centre too.", "The shares of the highest filled and the lowest empty state are means over any states that are degenerate with them. Those within 0.3 eV can differ, since a flatter band nearby can outweigh that state.", "The rest of the states lies in shells that aren't named, such as most elements' outer s, or in no orbital, as between the atoms.", "The remaining notes are on the crystal's structure and ground state.", "In a crystal of molecules, the gap in r²SCAN+rVV10 was typically 35 to 45% narrower than by G₀W₀ in our tests."], "caution": "Some of these results are doubtful; see the notes after them.", "values": {"filled_shells": {"C 2p": {"electrons_per_atom": 2.7, "centre_eV": -5.02, "lower_mark_eV": -9.2, "upper_mark_eV": -1.5}, "H 1s": {"electrons_per_atom": 0.6, "centre_eV": -5.69, "lower_mark_eV": -9.9, "upper_mark_eV": -2.5}, "O 2p": {"electrons_per_atom": 4.9, "centre_eV": -3.8, "lower_mark_eV": -7.6, "upper_mark_eV": -1.4}, "N 2p": {"electrons_per_atom": 3.7, "centre_eV": -5.19, "lower_mark_eV": -10.1, "upper_mark_eV": -0.8}, "S 3p": {"electrons_per_atom": 3.8, "centre_eV": -3.48, "lower_mark_eV": -7.6, "upper_mark_eV": -0.7}, "Cl 3p": {"electrons_per_atom": 5.1, "centre_eV": -3.38, "lower_mark_eV": -6.6, "upper_mark_eV": -1.6}}, "shares_within_0.3_eV_of_the_valence_band_top_percent": {"C 2p": 53, "N 2p": 36, "Cl 3p": 5, "S 3p": 2, "H 1s": 2, "the rest": 1}, "shares_within_0.3_eV_of_the_conduction_band_bottom_percent": {"C 2p": 72, "N 2p": 11, "S 3p": 6, "O 2p": 3, "Cl 3p": 1, "H 1s": 1, "the rest": 5}, "shares_of_the_highest_filled_state_percent": {"C 2p": 54, "N 2p": 33, "Cl 3p": 9, "H 1s": 3, "O 2p": 1, "the rest": 1}, "shares_of_the_lowest_empty_state_percent": {"C 2p": 70, "N 2p": 13, "S 3p": 5, "O 2p": 4, "Cl 3p": 2, "H 1s": 1, "the rest": 6}}, "structure": {"cell": {"a": 6.782, "b": 6.831, "c": 14.586, "alpha": 98.56, "beta": 93.57, "gamma": 111.61}, "sites": [["C", "2i", -0.0335, 0.4498, 0.2335], ["C", "2i", -0.0122, 0.4236, 0.1389], ["C", "2i", 0.1512, 0.5464, 0.2968], ["C", "2i", 0.2037, 0.0167, 0.1701], ["C", "2i", 0.1891, 0.4944, 0.1083], ["C", "2i", 0.2687, 0.0112, 0.0721], ["C", "2i", 0.357, 0.6188, 0.2686], ["C", "2i", 0.372, 0.5926, 0.1727], ["C", "2i", 0.3992, 0.1256, 0.2426], ["C", "2i", 0.4497, 0.7063, 0.4209], ["C", "2i", 0.4899, 0.2129, 0.41], ["H", "2i", 0.1539, 0.6533, 0.912], ["H", "2i", 0.1299, 0.8633, 0.6047], ["H", "2i", 0.0966, 0.103, 0.179], ["H", "2i", 0.188, 0.6034, 0.7417], ["H", "2i", 0.1159, 0.8543, 0.1816], ["H", "2i", 0.1915, 0.1001, 0.6454], ["H", "2i", 0.1295, 0.9366, 0.0188], ["H", "2i", 0.1805, 0.0865, 0.3465], ["H", "2i", 0.2048, 0.4731, 0.0344], ["H", "2i", 0.257, 0.1438, 0.5017], ["H", "2i", 0.3567, 0.173, 0.0598], ["H", "2i", 0.3719, 0.9212, 0.0615], ["H", "2i", 0.4858, 0.2894, 0.232], ["H", "2i", 0.4906, 0.9578, 0.7648], ["O", "2i", 0.0706, 0.9739, 0.6111], ["O", "2i", 0.3156, 0.7149, 0.5958], ["N", "2i", 0.3388, 0.1314, 0.3365], ["N", "2i", 0.4165, 0.2134, 0.4971], ["N", "2i", 0.4766, 0.2923, 0.6601], ["S", "2i", 0.1716, 0.5968, 0.4181], ["Cl", "2i", 0.3774, 0.3147, 0.8644]], "relaxed_in": "r²SCAN+rVV10", "starting_structure": "a measured one from the Crystallography Open Database"}, "ground_state": {"method": "r²SCAN+rVV10", "program": "our DFT code", "energy_above_hull_meV_per_atom": 183, "magnetic_order": "none"}, "notes_on_the_results": {"notes": ["What a shell has below the lowest energy that is counted, as in the 2s bands of N, O and F, is left out, so its count can be short. That limit may run through a band here, so the marks and centres of N 2p may depend on it.", "The remaining notes are on the crystal's structure and ground state.", "Its volume ends 8% smaller than in the measured structure from which it began. The calculation leaves out thermal and zero-point expansion."]}, "run_times": {"this_property": ["Our DFT code, r²SCAN+rVV10 single point with density of states (64 atoms, 48 k-points, 324-point k-mesh for the density of states): 5.2 min on 16 vCPUs (Intel Xeon)."]}}